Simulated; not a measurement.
{"formula": "MgCdZn2Se4", "space_group": "I-42m", "property": "point defect", "of": {"defect": "Cd on Zn's site"}, "method": {"name": "r²SCAN+rVV10 supercell at one k-point, searched from several starting structures in PBEsol, corrected for its size, and set against HSE06's band edges", "program": "VASP 6.6.1, with our DFT code for the band edges and the permittivity, and pydefect 0.10.1 for the correction"}, "notes": ["Charges from +2 to −2 were calculated, in a supercell of 48 atoms whose images lie 10.9 Å apart. There, at one mean-value k-point, away from Γ, VASP relaxed 15 defect structures with PBEsol, and then, with r²SCAN+rVV10, the best at each charge that the defect held. A relaxation stops, often at its first step in the second functional, once it is predicted to gain under 4 meV more in the first or 8 meV in the second, and that gain is counted. One that runs out of steps may have up to 50 meV left. The size correction (after Kumagai and Oba) uses a static permittivity of 8.7 to 8.8 by axis.", "An electron that might trap itself beside it wasn't sought. Only the nearest neighbours are listed, so longer bonds may be left out. HSE06 often makes so wide a gap too narrow, by a few tenths of an eV or, in the widest, by over 2 eV, so levels may lie further from one edge or both than is given, and one just inside the true gap may be missed. The edges' error also passes into the formation energies of charged states, and of those with a shallow or localised carrier.", "The remaining notes are on the crystal's structure and ground state.", "The gap in r²SCAN+rVV10 is typically 20 to 30% too narrow, by our tests."], "caution": "Some of these results are doubtful; see the notes after them.", "values": {"host_band_gap_eV": 2.43, "stable_charges": [0], "transition_levels": [], "formation_energy_with_fermi_level_at_valence_band_top_eV": {"0": -0.01}, "formation_energy_with_fermi_level_in_mid_gap_eV": -0.01, "growth_for_these_energies": {"favours_the_defect": "most", "chemical_potentials_from_elements_at_0_K_eV": {"Cd": 0.0, "Zn": -0.2}, "in_equilibrium_with": ["the phases into which the crystal would decompose, in its place", "solid CdSe from the Materials Project", "solid ZnSe from the Materials Project"]}}, "structure": {"cell": {"a": 5.795, "c": 11.774}, "sites": [["Mg", "2a", 0, 0, 0], ["Cd", "2b", 0, 0, 0.5], ["Zn", "4d", 0, 0.5, 0.25], ["Se", "8i", 0.2438, 0.2438, 0.1343]], "relaxed_in": "r²SCAN+rVV10", "starting_structure": "a calculated one from the Alexandria database"}, "ground_state": {"method": "r²SCAN+rVV10", "program": "our DFT code", "energy_above_hull_meV_per_atom": 22, "magnetic_order": "none"}, "notes_on_the_results": {"notes": ["Aligned by the mean electrostatic potential, HSE06's valence-band top lies 0.32 eV below r²SCAN+rVV10's, and its conduction-band bottom 0.21 eV above r²SCAN+rVV10's, whose gap is 1.90 eV with the supercell's settings. Unless it is said below, a deep level stays put while those edges move, so its depth changes by that edge's shift.", "The defect is neutral at every Fermi level, with no level in the gap.", "At a charge of 0, it has 4 Se at 2.62 Å, where Zn had 4 Se at 2.46 Å.", "These energies put the crystal 22 meV per atom above its competing phases of other formulas, which is within the functional's error, so it is taken as level with them, which narrows the chemical potentials' range or fixes them.", "With the Fermi level at the valence-band top, the formation energy is 1.22 eV at a charge of +2. By these runs that charge is never stable, and in a larger cell the defect may not keep it.", "When neutral it costs about nothing, so it mixes freely with the host."], "on_the_method": {"known_error": "This sort of defect wasn't checked systematically, but donors' levels deeper than 0.1 eV were 0.4 eV from measured ones on average, and anion vacancies' 0.6 eV; formation energies were 0.5 eV off for Schottky and Frenkel pairs, nearly all in halides, and a like calculation of neutral oxygen vacancies was 0.8 eV off."}}, "run_times": {"this_property": ["Our DFT code, r²SCAN single point, 2 runs (8 atoms): 9 s (75 k-points) and 13 s (200 k-points) on 4 vCPUs (AMD EPYC).", "Our DFT code, r²SCAN single point with band energies, 2 runs (8 atoms, 75 k-points): 9 s (bands at 3 k-points) and 21 s (bands at 49 k-points) on 4 vCPUs (AMD EPYC).", "Our DFT code, HSE06 single point with band energies (8 atoms, 75 k-points, bands at 1 k-point): 51 s on 16 vCPUs (AMD EPYC).", "Our DFT code, r²SCAN single point with band energies (8 atoms, 5×5×5 k-mesh, bands at 4 k-points): 11 s on 4 vCPUs (AMD EPYC).", "Our DFT code, r²SCAN DFPT Γ-point phonons, permittivity and Born charges with their ground state (8 atoms, 75 k-points, 6×6×6 k-mesh for the density and further k-points of its own for the field's response): 40 s on 16 vCPUs (AMD EPYC).", "pydefect, finite-size charge corrections, 15 runs: 2 to 3 s each on 4 vCPUs (AMD EPYC), summing to 37 s.", "Its runs, timed or not, include those on the perfect crystal, and any on an element, but not those behind its hull of competing phases."]}}